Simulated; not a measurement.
{"series": "A molecule breaks one of a surface atom's bonds (the proton's relay: none; the surface: Si(100)-(2×1), with one Cl on each dimer atom; the site: 1; the bond: to *Si (a back bond); the atom's end groups: Cl₃; the atom's bonds to the solid: 1; the earlier steps: 2 × Cl₂)", "what_changes": "the etchant", "about": "These values are gathered from the members' own records, and the series may have further members that aren't given here. A pair of members is compared in the methods that have both. The methods disagree on it if two put it in opposite orders, each by more than any stated margin, and it's otherwise too close to tell if one is within that margin. Signs are counted likewise. A percentage is null where the mean size is within the margin. Agreement between methods doesn't show that they're right.", "quantities": [{"quantity": "the reaction energy, in eV", "methods_and_checks": ["Plane-wave PAW DFT on slabs in the DFT code, with no zero-point terms. A learned potential proposed the structures, r²SCAN+rVV10 converged them, and any other method is a single point on those. Where 17 saddles from the same search were set against experiments, mostly for small molecules on silicon and metals, r²SCAN+rVV10's energy from the gas was off by 0.38 eV on average (70% of their mean size), and too low in 16. Against seven measured activation energies of eliminations from silanes, halodisilanes and germanes in the gas, r²SCAN+rVV10 with zero-point terms was off by 0.18 eV on average (8%), and missed our mark on the changes between like reactions (0.28 eV off, or about 100% of their mean size). On those molecules ωB97M-V (7%) and CCSD(T) (5%) met our marks. The highest step of one atom's removal didn't predict the measured activation energies of eight whole etches of Si and SiO₂, and missed our mark. Three of those, all by halogens or their atoms, had a stage for which no path to a stable product was found, and the other five were off by 0.8 eV on average (about 80%). RPBE has no dispersion term, so can put a state that dispersion binds, as it does a large adsorbed molecule, far too high. The methods' agreement is therefore also counted without it."], "members": [{"member": "Cl₂", "note": "Its own record lists a doubt. A search for the etchant's first reaction there has a record of its own. Earlier steps left its group in a pit, and the value includes the relief of any strain there. Its layer is crowded, and the value includes that strain or its relief.", "r²SCAN+rVV10": -4.52, "HSE06-D3(BJ)": -4.21, "rev-vdW-DF2": -4.13, "RPBE": -5.25, "ωB97M-V": -4.33}, {"member": "HCl", "note": "Its own record lists a doubt. Earlier steps left its group in a pit, and the value includes the relief of any strain there. Its layer is crowded, and the value includes that strain or its relief.", "r²SCAN+rVV10": -2.99, "HSE06-D3(BJ)": -2.68, "rev-vdW-DF2": -2.74, "RPBE": -4.33, "ωB97M-V": -2.77}], "agreement": {"margin": 0.03, "all methods but RPBE": {"on_each_member's_sign": {"agree": 2, "disagree": 0}, "on_each_pair's_order": {"agree": 1, "disagree": 0}}, "all methods": {"on_each_member's_sign": {"agree": 2, "disagree": 0}, "on_each_pair's_order": {"agree": 1, "disagree": 0}}, "HSE06-D3(BJ) against r²SCAN+rVV10": {"on_each_member's_sign": {"agree": 2, "disagree": 0}, "on_each_pair's_order": {"agree": 1, "disagree": 0}, "mean_difference": 0.31, "mean_absolute_difference_as_percent_of_the_mean_size": 8.3, "mean_absolute_difference_in_changes_between_members_as_percent_of_their_mean_size": 0.0}, "rev-vdW-DF2 against r²SCAN+rVV10": {"on_each_member's_sign": {"agree": 2, "disagree": 0}, "on_each_pair's_order": {"agree": 1, "disagree": 0}, "mean_difference": 0.32, "mean_absolute_difference_as_percent_of_the_mean_size": 8.5, "mean_absolute_difference_in_changes_between_members_as_percent_of_their_mean_size": 9.2}, "ωB97M-V against r²SCAN+rVV10": {"on_each_member's_sign": {"agree": 2, "disagree": 0}, "on_each_pair's_order": {"agree": 1, "disagree": 0}, "mean_difference": 0.205, "mean_absolute_difference_as_percent_of_the_mean_size": 5.5, "mean_absolute_difference_in_changes_between_members_as_percent_of_their_mean_size": 2.0}, "RPBE against r²SCAN+rVV10": {"on_each_member's_sign": {"agree": 2, "disagree": 0}, "on_each_pair's_order": {"agree": 1, "disagree": 0}, "mean_difference": -1.04, "mean_absolute_difference_as_percent_of_the_mean_size": 27.6, "mean_absolute_difference_in_changes_between_members_as_percent_of_their_mean_size": 39.9}}}]}